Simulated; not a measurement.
{"formula": "Sr2NH", "space_group": "Fd-3m", "property": "band gap", "method": {"name": "HSE06, without phonons or spin–orbit coupling, but for the values that name the coupling", "program": "dft", "known_error": "In our tests on 150 semiconductors to which it gave 1 to 4 eV, HSE06 missed the measured gap by 0.3 eV on average, and was up to about 1 eV too narrow in ionic ones."}, "values": {"band_gap_eV": 2.51, "gap_type": "direct", "valence_top_at": "L", "conduction_bottom_at": "L", "least_direct_gap_eV": 2.51, "band_gap_with_spin_orbit_eV": 2.51}, "structure": {"origin_choice": 2, "cell": {"a": 10.798}, "sites": [["Sr", "32e", 0.2391, 0.2391, 0.2391], ["N", "16c", 0, 0, 0], ["H", "16d", 0.5, 0.5, 0.5]], "relaxed_in": "r²SCAN", "starting_structure": "a calculated one from the Open Quantum Materials Database"}, "ground_state": {"method": "r²SCAN", "program": "dft", "energy_above_hull_meV_per_atom": 0, "band_gap_eV": 1.92, "magnetic_order": "none"}, "notes_on_the_results": {"notes": ["Spin–orbit coupling doesn't change the gap in r²SCAN on this structure, and so is taken not to change HSE06's."]}, "run_times": {"this_property": ["HSE06 single point with band energies (16 atoms, 3×3×3 k-mesh, bands at 3 k-points): 19 s on 16 vCPUs (Intel Xeon).", "r²SCAN+SOC single point with band energies (16 atoms, 3×3×3 k-mesh, with a search for the band edges over many further k-points): 6 s on 16 vCPUs (Intel Xeon).", "Together these used 6.7 vCPU-minutes.", "Of these, the runs added for a study of the band edges with spin–orbit coupling (methods run: r²SCAN+SOC) used 96 vCPU-seconds.", "A calculation may also rest on runs that weren't added for it."]}}